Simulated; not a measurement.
{"formula": "Sr8PtSi2O14", "space_group": "C2", "property": "point defect", "of": {"defect": "Al on Si's site"}, "method": {"name": "r²SCAN supercell at one k-point, searched from several starting structures in PBEsol, relaxed in VASP, given its energies by single points in our DFT code, corrected for its size, and set against HSE06's band edges", "program": "VASP 6.6.1 for the supercells' structures, with our DFT code for their energies, our DFT code for the band edges and the permittivity, and pydefect 0.10.1 for the correction", "known_error": "Twenty-four acceptors' levels were 0.26 eV from measured ones on average, and mostly too deep, and localised holes were up to 0.8 eV too deep; formation energies were 0.5 eV off for Schottky and Frenkel pairs, nearly all in halides, and a like calculation of neutral oxygen vacancies was 0.8 eV off. All those tests but the oxygen vacancies' had VASP's energies for the supercells, and not our DFT code's. The cells weren't relaxed again in our DFT code, which would usually change the energies only slightly. A capture's relaxation and emission peak are more sensitive to that."}, "notes": ["Charges from +1 to −1 were calculated, in a supercell of 100 atoms whose images lie 10.1 Å apart. There, at one mean-value k-point, away from Γ, VASP relaxed ten defect structures with PBEsol, and then, with r²SCAN, the best at each charge that the defect held. A relaxation stops, often at its first step in the second functional, once it is predicted to gain under 4 meV more in the first or 8 meV in the second, and that gain is counted. One that runs out of steps may have up to 50 meV left. The size correction (after Kumagai and Oba) uses a static permittivity of 12.1 to 19.3 by axis.", "Only the nearest neighbours are listed, so longer bonds may be left out. In such a compound of Pt, HSE06's gap may be too wide as well as too narrow, and the levels' depths err with it. The edges' error also passes into the formation energies of charged states, and of those with a shallow or localised carrier.", "The remaining notes are on the crystal's structure and ground state.", "In our tests on compounds of Rh, Ir, Pd, Pt or Au with oxygen or a halogen, the gap in r²SCAN was typically 30 to 50% narrower than HSE06's, which may itself be too wide."], "caution": "Some of these results are doubtful; see the notes after them.", "structure": {"cell": {"a": 18.93, "b": 5.729, "c": 7.183, "beta": 110.54}, "sites": [["Sr", "4c", 0.0225, 0, 0.8007], ["Sr", "4c", 0.0924, 0.4808, 0.4596], ["Sr", "4c", 0.167, 0.5014, 0.9956], ["Sr", "4c", 0.1852, 0.9958, 0.292], ["Pt", "2a", 0, 0.5003, 0], ["Si", "4c", 0.1712, 0.9787, 0.7063], ["O", "4c", 0.0383, 0.5033, 0.7598], ["O", "4c", 0.0802, 0.261, 0.1414], ["O", "4c", 0.0799, 0.7381, 0.1406], ["O", "4c", 0.0874, 0.0205, 0.541], ["O", "4c", 0.1737, 0.0283, 0.9315], ["O", "4c", 0.1974, 0.7086, 0.6965], ["O", "4c", 0.2302, 0.1551, 0.6565]], "relaxed_in": "r²SCAN", "starting_structure": "a calculated one from the Materials Project"}, "values": {"host_band_gap_eV": 4.03, "stable_charges": [0, -1], "further_charges_may_be_stable": true, "transition_levels": [{"charges": "0/-1", "above_valence_band_eV": 1.0, "below_conduction_band_eV": 3.03, "kind": "hole localised at the defect"}], "formation_energy_with_fermi_level_at_valence_band_top_eV": {"0": 0.27, "-1": 1.27}, "formation_energy_with_fermi_level_in_mid_gap_eV": -0.74, "growth_for_these_energies": {"favours_the_defect": "most", "chemical_potentials_from_elements_at_0_K_eV": {"Al": -7.09, "Si": -8.97}, "in_equilibrium_with": ["O₂ gas at 1000 K and 1 bar", "solid Sr₂SiO₄ from the Materials Project", "solid SrO from the Materials Project", "solid Sr₁₀Al₆O₁₉ from the Materials Project"]}, "unpaired_electrons": {"0": 1, "-1": 0}, "capture_of_a_carrier": {"charge_before": 0, "captures": "electron", "zero_phonon_line_eV": 3.03, "relaxation_energy_eV": 0.86, "mean_phonon_energy_meV": 63, "huang_rhys_factor": 13.6, "classical_barrier_to_nonradiative_capture_eV": 1.37, "emission_peak_if_radiative_eV": 2.17, "emission_width_at_300_K_eV": 0.6}}, "ground_state": {"method": "r²SCAN", "program": "our DFT code", "energy_above_hull_meV_per_atom": 3, "magnetic_order": "none"}, "notes_on_the_results": {"notes": ["Aligned by the mean electrostatic potential, HSE06's valence-band top lies 0.89 eV below r²SCAN's, and its conduction-band bottom 0.47 eV above r²SCAN's, whose gap is 2.67 eV with the supercell's settings. These values leave out spin–orbit coupling, which narrows the ground state's gap by 0.10 eV. Unless it is said below, a deep level stays put while those edges move, so its depth changes by that edge's shift.", "The formation energies and levels are from single points in our DFT code with r²SCAN, at the same k-point, on the structures that VASP relaxed: the perfect cell's and the defect's at charges of +1 and −1, and also as the trapped hole distorts it. The elements' energies are our DFT code's too, as the chemical potentials are. The structures, the spins, the orbitals that decide which states count and the relaxation that follows a capture are VASP's. So are r²SCAN's own gap and band edges above, and the energy by which the perfect crystal traps a carrier, which therefore compares only roughly with the energies here.", "At the level (0/−1) the hole is localised on a single Pt (one with 6 O neighbours). Its energy is taken from the orbital that it empties, in the distorted cell with that orbital filled, since r²SCAN would spread it out, and moves with the valence-band top from r²SCAN to HSE06. It isn't known whether the defect can turn positive, since no starting structure put a second hole into the first one's distortion.", "At a charge of −1, it has 4 O at 1.75 Å, where Si had 4 O at 1.63 Å. At a charge of 0 the defect has the localised hole. 55% of its orbital is on one Pt, with 37% in all on four O nearby. The Pt's 6 bonds to O, of 2.02 to 2.10 Å, shorten by between 0.01 and 0.07 Å. Farther out, one O at 4.79 Å moves most, by 0.27 Å inwards.", "These energies put the crystal 3 meV per atom above its competing phases of other formulas, which is within the functional's error, so it is taken as level with them, which narrows the chemical potentials' range or fixes them.", "At a charge of 0 the defect can capture an electron from the conduction-band bottom, which frees 3.03 eV. The atoms then move, by 3.3 amu^½ Å in mass-weighted distance, and give 0.86 eV to phonons, so the emission peaks at 2.17 eV. Of that relaxation, 0.36 eV is the correction for the cell's size, mostly for the ions' polarisation beyond it. The motion and its forces are only those within the cell. By the forces that set off that motion, the phonons' mean energy is 63 meV, and so the Huang–Rhys factor is 14. That makes the band 0.55 eV wide at half its height in the cold, and 0.60 eV at 300 K. The two states' parabolas cross 1.4 eV up, which is the classical barrier to capture without light. Any error in HSE06's gap passes into these energies. Stiff modes rule the phonons' mean energy, so the Huang–Rhys factor is a lower bound. The electron is taken from its band's edge, though by this method it first traps itself in this crystal, by 1.55 eV, which would lower the zero-phonon line by as much. In our tests in GaN, this method's emission peaks were 0.15 to 0.9 eV too low.", "By this method a hole also traps itself in the perfect crystal, by 0.72 eV, so no more than the rest of its depth binds it to the defect.", "With the Fermi level at the valence-band top, the formation energy is 2.18 eV at a charge of +1. By these runs that charge is never stable, and in a larger cell the defect may not keep it.", "O₂ is taken as no richer than at 1000 K and 1 bar, and all else is at 0 K. With the Fermi level less than 2.76 eV below the conduction-band bottom its energy is below zero, so it would form until it had pushed the Fermi level back."]}, "run_times": {"this_property": ["Our DFT code, r²SCAN single point, 5 runs: from 17 s (25 atoms, 24 k-points) to 2.2 min (100 atoms, 1 k-point, charged cell) on 4 vCPUs, summing to 7.5 min.", "Our DFT code, HSE06 single point with band energies (25 atoms, 36 k-points, bands at 3 k-points): 3.5 min on 16 vCPUs (AMD EPYC).", "Our DFT code, r²SCAN single point with band energies, 2 runs (25 atoms, 48 k-points): 38 s (bands at 4 k-points) and 88 s (bands at 14 k-points) on 4 vCPUs.", "Our DFT code, r²SCAN DFPT Γ-point phonons, permittivity and Born charges with their ground state (25 atoms, 48 k-points, further k-points of its own for the field's response): 2.1 min on 16 vCPUs (AMD EPYC).", "pydefect, finite-size charge corrections, 18 runs: 2 to 4 s each on 4 vCPUs, summing to 48 s.", "Its runs, timed or not, include those on the perfect crystal, and any on an element, but not those behind its hull of competing phases."]}}